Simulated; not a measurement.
{"formula": "Ga(IO3)3", "space_group": "P6_3", "property": "doping limits", "method": {"name": "r²SCAN supercells of the charged native defects, at one k-point, corrected for their size, and set against HSE06's band edges", "program": "VASP 6.6.1, with our DFT code for the band edges and the permittivity, and pydefect 0.10.1 for the correction", "known_error": "Where two crystals' limits differed by 0.75 eV or more, the one with the lower value had reached the higher measured carrier density in 26 of 26 p-type pairs, mostly against three oxides, and 36 of 47 n-type ones, and in wide gaps the limits can be too hopeful by 0.7 eV or more."}, "notes": ["The limits are from vacancies of Ga, I and O; the vacancy of a whole IO₃ ion; interstitial Ga, I and O; the antisites O on Ga, O on I, Ga on O, I on O, I on Ga and Ga on I. Net charges are in brackets, with any spin. With its electrons paired, each is taken at its usual charges, or, if it has none, at growing charges of both signs, up to one that is too great for it, and beyond 4 only as far as its ions' full charges lead. Unpaired electrons are tried where one of those states has a level for them. A listed state needn't be the defect's stable one anywhere in the gap, and at a high charge may include carriers that the host traps beside it. No molecular ion was calculated as an interstitial. The supercell has 78 atoms, and its images lie 10.6 Å apart. There, at one mean-value k-point, away from Γ, VASP relaxed 140 defect structures with PBEsol, and then, with r²SCAN, each defect's best at each charge that it held. A relaxation stops, often at its first step in the second functional, once it is predicted to gain under 4 meV more in the first or 8 meV in the second, and that gain is counted. One that runs out of steps may have up to 50 meV left. The size correction (after Kumagai and Oba) uses a static permittivity of 6.7 to 8.8 by axis.", "A limit is the Fermi level at which the first of these native defects costs nothing, and says nothing of whether a dopant dissolves or is shallow. The growth may be as rich in I as the element is at 0 K, and isn't limited by the hot gas.", "The remaining notes are on the crystal's structure and ground state.", "The gap in r²SCAN is typically 20 to 30% too narrow, by our tests."], "caution": "Some of these results are doubtful; see the notes after them.", "structure": {"cell": {"a": 9.128, "c": 5.308}, "sites": [["Ga", "2b", "1/3", "2/3", 0], ["I", "6c", 0.0226, 0.3364, 0.642], ["O", "6c", 0.0482, 0.2207, 0.8928], ["O", "6c", 0.127, 0.5498, 0.7894], ["O", "6c", 0.1915, 0.7128, 0.2283]], "relaxed_in": "r²SCAN", "starting_structure": "a measured one from the Crystallography Open Database"}, "values": {"host_band_gap_eV": 4.91, "p_type_limit_above_valence_band_eV": 1.7, "n_type_limit_below_conduction_band_eV": 1.29, "growth_for_these_limits": "the one that needs the least gas"}, "ground_state": {"method": "r²SCAN", "program": "our DFT code", "energy_above_hull_meV_per_atom": 0, "magnetic_order": "none"}, "notes_on_the_results": {"notes": ["Aligned by the mean electrostatic potential, HSE06's valence-band top lies 0.66 eV below r²SCAN's, and its conduction-band bottom 0.31 eV above r²SCAN's, whose gap is 3.93 eV with the supercell's settings. These values leave out spin–orbit coupling, which narrows the ground state's gap by 0.06 eV. The chemical potentials are bounded by the crystal's competing phases, calculated in our DFT code with r²SCAN at 0 K, and by O₂ at 1000 K and 1 bar, with free energies from CODATA and the NIST-JANAF tables. Any lower form of its own formula is ignored.", "p-type limit: 1.70 eV, counted from the valence-band top into the gap. With the Fermi level there, interstitial Ga (3+) costs nothing. This is with chemical potentials, counted from the elements at 0 K, of −4.64 eV for Ga, 0.00 eV for I and −0.38 eV for O, in equilibrium with elemental I and solid Ga₂O₃ from the Materials Project. By these energies the crystal can't form from O₂ at 1000 K and 1 bar (−1.10 eV for O), so the growth that needs the least of that gas is taken, whether or not it is the best. For p-type doping it is usually the worst.", "In that growth, with the Fermi level at the valence-band top, the formation energies, in the order in which the donors would pin it, are −5.10 eV for interstitial Ga (3+), −2.65 eV for the O vacancy (2+), −3.76 eV for Ga on O (3+), −5.96 eV for interstitial I (5+), −2.25 eV for interstitial Ga (2+, spin 1/2), −4.33 eV for Ga on O (4+, spin 1/2), −1.93 eV for I on Ga (2+), −4.68 eV for Ga on O (5+), −0.90 eV for the O vacancy (+, spin 1/2), −5.20 eV for I on O (6+, spin 1/2), −5.48 eV for I on O (7+), −3.09 eV for I on O (4+, spin 1/2), −3.75 eV for I on O (5+), −1.98 eV for I on O (3+), −1.30 eV for Ga on O (2+, spin 1/2), −1.08 eV for I on O (2+, spin 1/2), −0.39 eV for the IO₃ vacancy (+), −0.20 eV for I on O (+), 0.06 eV for interstitial Ga (+), 0.59 eV for Ga on O (+), 3.68 eV for O on Ga (4+, spin 1/2), 1.86 eV for O on I (2+, spin 1/2), 1.22 eV for I on Ga (+, spin 1/2), 3.75 eV for O on Ga (3+, spin 1), 3.97 eV for O on Ga (2+, spin 1/2), 2.48 eV for O on I (+, spin 1) and 4.63 eV for O on Ga (+). Interstitial Ga (3+) has 6 O at 2.00 Å.", "n-type limit: 1.29 eV, counted from the conduction-band bottom into the gap. With the Fermi level there, interstitial O (2−) costs nothing. This is in the same growth.", "In that growth, with the Fermi level at the conduction-band bottom, the formation energies, in the order in which the acceptors would pin it, are −2.58 eV for interstitial O (2−), −3.80 eV for the Ga vacancy (3−), −2.92 eV for Ga on I (4−), −1.43 eV for Ga on I (2−), −3.46 eV for the I vacancy (5−), −1.26 eV for the Ga vacancy (2−, spin 1/2), −2.98 eV for O on Ga (5−), −2.08 eV for the I vacancy (4−, spin 1/2), −2.01 eV for O on Ga (4−, spin 1/2), −1.48 eV for Ga on I (3−, spin 1/2), −1.44 eV for O on Ga (3−), −1.74 eV for O on I (4−, spin 1/2), −1.99 eV for O on I (5−), −0.93 eV for O on I (3−), −0.57 eV for O on Ga (2−, spin 1/2), −0.03 eV for O on I (2−, spin 1/2), 0.05 eV for interstitial O (−, spin 1/2), 0.15 eV for I on O (3−), 0.87 eV for I on O (2−, spin 1/2), 1.85 eV for Ga on O (3−), 2.81 eV for Ga on O (2−, spin 1/2), 1.46 eV for I on O (−), 1.60 eV for Ga on I (−, spin 1/2), 1.99 eV for O on Ga (−), 2.21 eV for Ga on O (−) and 2.70 eV for O on I (−). Where a defect costs more at a greater charge, by these energies it never takes that charge with the Fermi level in the gap. For a lower form of O on I (5−) and O on I (7−) there is only a rough estimate from PBEsol, by which each would pin the Fermi level later. Interstitial O (2−) has 2 I at 1.98 Å, and one O atom has moved 1.3 Å away from it.", "HSE06 often falls short in a gap this wide. DD-RSH-CAM, a hybrid whose exact exchange follows the crystal's screening in r²SCAN, puts the band edges 6.3 eV apart, by our DFT code and without spin–orbit coupling. In oxides that is often 0.5 eV or more too wide. With its edges in place of HSE06's, the same defects would give a p-type limit of 2.65 eV and an n-type limit of 1.72 eV. In our tests on four oxides and nitrides, published n-type limits lay within about 0.2 eV of DD-RSH-CAM's, and three p-type ones between the two hybrids'.", "O on I (3+) is left out, since it doesn't hold that charge here, and takes electrons from the valence band or from distant atoms. Whether a defect holds a charge was tested only in PBEsol or r²SCAN, so a state that is left out might be held with the Fermi level between r²SCAN's band edge and HSE06's."]}, "run_times": {"this_property": ["Our DFT code, r²SCAN single point (26 atoms, 45 k-points): 16 s on 4 vCPUs (AMD EPYC).", "Our DFT code, HSE06 single point with band energies (26 atoms, 16 k-points, bands at 2 k-points): 63 s on 16 vCPUs (AMD EPYC).", "Our DFT code, r²SCAN single point with band energies (26 atoms, 96 k-points, bands at 4 k-points): 23 s on 4 vCPUs (AMD EPYC).", "Our DFT code, r²SCAN DFPT Γ-point phonons, permittivity and Born charges with their ground state (26 atoms, 45 k-points, further k-points of its own for the field's response): 76 s on 16 vCPUs (AMD EPYC).", "pydefect, finite-size charge corrections, 195 runs: 2 to 3 s each on 4 vCPUs, summing to 7.2 min.", "Our DFT code, r²SCAN DFPT permittivity and Born charges with their ground state (26 atoms, 45 k-points, further k-points of its own for the field's response): 22 s on 16 vCPUs (AMD EPYC).", "Our DFT code, RPA@r²SCAN dielectric matrix at one q-point with its ground state (26 atoms, 2 k-points, 1,598 empty bands, 150 eV screening cutoff): 63 s on 16 vCPUs (AMD EPYC).", "Our DFT code, DD-RSH-CAM single point (26 atoms, 16 k-points): 48 s on 16 vCPUs (AMD EPYC).", "Our DFT code, DD-RSH-CAM's screened stand-in single point with band energies (26 atoms, 16 k-points, bands at 2 k-points): 1.8 min on 16 vCPUs (AMD EPYC).", "Its runs, timed or not, include those on the perfect crystal, and any on an element, but not those behind its hull of competing phases."]}}